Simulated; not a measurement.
{"material": "amorphous Ca₀.₉Al₀.₁O₀.₉N₀.₁ on GaN", "family": "amorphous insulators on GaN and silicon carbide", "design": {"channel": "GaN", "host": "Ca", "guest": "Al", "share": 0.1, "nitrogen": 0.1}, "what": "one cell of amorphous Ca₀.₉Al₀.₁O₀.₉N₀.₁", "formula": "Al6Ca52N6O52", "method": "Quenched from the melt with the learned potential PET-MAD, which also gave the vibrations, and relaxed with its cell in r²SCAN (our DFT code). The gap with vibrations is from one snapshot, so its difference from the gap at rest is noisy. A gap is at Γ. It passes over one filled level for every 20 anions, and up to as many empty ones that are spread over fewer than ten atoms. The optical permittivity is from r²SCAN in VASP.", "check_against_measurements": {"summary": "Barriers for holes were compared with 18 photoemission values from three groups, mostly of simple oxides on GaN. A change of insulator within one group's values was 0.63 eV off, against 1.03 eV for predicting no change, but among the metal oxides alone it was hardly better than predicting no change. Barriers for electrons failed the same check (1.6 eV off, no better than no change), and oxynitrides, the interface's own dipole and the other properties are unchecked.", "properties": {"barrier for holes": {"bar": "missed, with an error in a change of 0.63 eV, where 0.5 was allowed and predicting no change gives 1.03", "least_change_taken_as_resolved": "0.65 eV"}}, "failed": {"barrier for electrons": "an error in a change of 1.63 eV, against a bar of 0.50 and 1.60 for predicting no change"}}, "known_limit": "Against 12 measured cases on GaN and SiC, ten of this method's conduction edges were within about 0.8 eV, as often high as low. MgO's was about 3 eV too low, and that of an oxide of Al and Ti 1.5 eV too high. So a change in the barrier for electrons between insulators was no better than predicting none.", "caveats": ["By our own rule, a cell is partly crystallised if its cations' strongest Bragg peak is over half a perfect crystal's. Glassy ones have 0.15 to 0.4 of it, and some lie between.", "The hybrid's gaps of these glasses can miss those of real films by about 2 eV either way. Silica's is 9.9 eV against a measured 8.9 (Afanas'ev and Stesmans, 2000), and MgO's barriers on GaN are 2.3 eV for holes and 0.1 for electrons, against a measured 1.2 and 2.8 (Supardan and colleagues, 2019)."], "quench_ps": 13.8, "partly_crystallised": false, "gap_ev": {"r2scan": 1.959, "hse06": 2.692, "dielectric_dependent_pbe0": 3.266, "dielectric_dependent_pbe0_with_vibrations": 3.267}, "cations": {"Al": {"anions_around": 4.0, "median_bond_angstrom": 1.79}, "Ca": {"anions_around": 5.019, "median_bond_angstrom": 2.372}}, "largest_force_left_ev_angstrom": 0.313, "structure_from_learned_potential": {"lattice_angstrom": [[12.242, 0.0, 0.0], [0.0, 12.242, 0.0], [0.0, 0.0, 12.242]], "sites_fractional": [["O", 0.4986, 0.3792, 0.8404], ["N", 0.4306, 0.5176, 0.1376], ["Ca", 0.8536, 0.225, 0.277], ["Ca", 0.1398, 0.1263, 0.2583], ["Ca", 0.2153, 0.5797, 0.0223], ["O", 0.827, 0.2254, 0.6871], ["O", 0.832, 0.4082, 0.9063], ["Ca", 0.6228, 0.8845, 0.7708], ["Ca", 0.675, 0.3413, 0.8155], ["Ca", 0.9488, 0.4737, 0.544], ["O", 0.0147, 0.0563, 0.6155], ["Al", 0.6818, 0.701, 0.8964], ["Ca", 0.0114, 0.9666, 0.4461], ["O", 0.7891, 0.6754, 0.8037], ["Ca", 0.8792, 0.8295, 0.8903], ["O", 0.1811, 0.9579, 0.3558], ["Ca", 0.4722, 0.9609, 0.2071], ["Ca", 0.6302, 0.7521, 0.1334], ["Ca", 0.9423, 0.2063, 0.5168], ["Ca", 0.4431, 0.2553, 0.3587], ["O", 0.6203, 0.8299, 0.5906], ["O", 0.8394, 0.8908, 0.711], ["O", 0.6702, 0.6193, 0.0098], ["Ca", 0.3002, 0.0685, 0.4364], ["Ca", 0.5014, 0.2418, 0.0204], ["Ca", 0.2203, 0.3831, 0.4652], ["O", 0.8698, 0.3574, 0.4181], ["N", 0.8139, 0.6102, 0.5172], ["O", 0.028, 0.4757, 0.7223], ["O", 0.3096, 0.0217, 0.6113], ["O", 0.0363, 0.8016, 0.5389], ["Al", 0.3129, 0.9227, 0.722], ["O", 0.979, 0.2218, 0.9652], ["Ca", 0.977, 0.0546, 0.0392], ["Ca", 0.7823, 0.4954, 0.0782], ["O", 0.5117, 0.572, 0.5889], ["Ca", 0.1807, 0.6262, 0.7419], ["Ca", 0.6546, 0.0654, 0.3354], ["N", 0.4418, 0.9331, 0.7965], ["O", 0.4538, 0.2964, 0.1873], ["O", 0.6645, 0.9202, 0.2058], ["O", 0.2101, 0.3674, 0.0172], ["O", 0.017, 0.566, 0.0055], ["O", 0.8367, 0.888, 0.3985], ["Ca", 0.6228, 0.8179, 0.3994], ["Ca", 0.883, 0.0598, 0.7579], ["Ca", 0.7921, 0.2555, 0.0274], ["Ca", 0.845, 0.9321, 0.2201], ["O", 0.2508, 0.2338, 0.3494], ["O", 0.6162, 0.2956, 0.6325], ["N", 0.3223, 0.6016, 0.8644], ["Ca", 0.2091, 0.7896, 0.4689], ["Ca", 0.7617, 0.9444, 0.5591], ["Ca", 0.4215, 0.682, 0.7067], ["Ca", 0.6626, 0.0133, 0.0314], ["O", 0.634, 0.3838, 0.0781], ["Ca", 0.4544, 0.4079, 0.6424], ["O", 0.1415, 0.514, 0.2105], ["Ca", 0.3121, 0.3857, 0.8564], ["O", 0.7005, 0.84, 0.9449], ["Ca", 0.0298, 0.3902, 0.0453], ["Al", 0.1324, 0.3801, 0.6888], ["Ca", 0.396, 0.6808, 0.2132], ["O", 0.1636, 0.0453, 0.0833], ["Al", 0.7039, 0.1828, 0.6198], ["O", 0.2048, 0.969, 0.809], ["O", 0.5625, 0.7001, 0.8195], ["O", 0.8911, 0.3578, 0.1604], ["N", 0.5135, 0.959, 0.397], ["O", 0.6579, 0.1781, 0.9125], ["O", 0.9798, 0.1184, 0.3449], ["O", 0.6486, 0.0611, 0.6726], ["Ca", 0.3951, 0.766, 0.9426], ["O", 0.463, 0.8093, 0.1041], ["Ca", 0.498, 0.9838, 0.5765], ["Ca", 0.4593, 0.5483, 0.4137], ["Ca", 0.7185, 0.5721, 0.3457], ["Ca", 0.6664, 0.6511, 0.6366], ["O", 0.8592, 0.6088, 0.2369], ["O", 0.8101, 0.0996, 0.1372], ["Al", 0.1588, 0.5997, 0.3259], ["Ca", 0.6918, 0.3556, 0.4681], ["O", 0.2586, 0.4404, 0.6711], ["Ca", 0.1742, 0.1972, 0.9543], ["O", 0.085, 0.3092, 0.5738], ["Ca", 0.9029, 0.7259, 0.6549], ["O", 0.083, 0.5282, 0.4277], ["O", 0.3534, 0.185, 0.8928], ["O", 0.0924, 0.7273, 0.3005], ["Ca", 0.1735, 0.1277, 0.6885], ["Ca", 0.9299, 0.565, 0.8523], ["O", 0.2234, 0.7645, 0.0579], ["Ca", 0.965, 0.4602, 0.2918], ["O", 0.5712, 0.676, 0.304], ["N", 0.479, 0.078, 0.3848], ["Ca", 0.9303, 0.718, 0.4028], ["O", 0.7414, 0.1596, 0.4799], ["O", 0.981, 0.9757, 0.8787], ["Ca", 0.3487, 0.0174, 0.958], ["Ca", 0.5101, 0.1344, 0.7989], ["Ca", 0.9476, 0.3064, 0.8069], ["Ca", 0.1531, 0.8731, 0.19], ["Ca", 0.0669, 0.8916, 0.7004], ["O", 0.0317, 0.737, 0.8036], ["Ca", 0.9986, 0.6808, 0.1398], ["Ca", 0.2936, 0.3886, 0.178], ["Al", 0.5364, 0.417, 0.1835], ["O", 0.29, 0.6379, 0.3725], ["O", 0.4931, 0.0619, 0.0586], ["O", 0.6029, 0.4234, 0.319], ["Ca", 0.1181, 0.8593, 0.9398], ["O", 0.9763, 0.8627, 0.097], ["O", 0.2686, 0.7933, 0.6604], ["O", 0.138, 0.2792, 0.7905], ["O", 0.3994, 0.3895, 0.4705], ["Ca", 0.5077, 0.5268, 0.9596]]}, "structure_after_r2scan": {"lattice_angstrom": [[11.979, 0.133, 0.192], [0.133, 12.333, 0.066], [0.192, 0.066, 12.178]], "sites_fractional": [["O", 0.5108, 0.3666, 0.8402], ["N", 0.4333, 0.507, 0.1571], ["Ca", 0.8636, 0.2127, 0.2914], ["Ca", 0.1591, 0.1208, 0.2277], ["Ca", 0.2527, 0.5531, 0.062], ["O", 0.8266, 0.201, 0.6834], ["O", 0.8358, 0.3693, 0.886], ["Ca", 0.5955, 0.875, 0.7522], ["Ca", 0.6843, 0.3183, 0.7956], ["Ca", 0.961, 0.4795, 0.5576], ["O", 0.0803, 0.0695, 0.5458], ["Al", 0.6728, 0.7047, 0.8848], ["Ca", 0.0388, 0.9456, 0.4036], ["O", 0.7858, 0.6781, 0.7935], ["Ca", 0.8723, 0.8451, 0.8928], ["O", 0.2197, 0.9675, 0.3076], ["Ca", 0.4122, 0.9601, 0.2421], ["Ca", 0.6001, 0.7688, 0.1133], ["Ca", 0.955, 0.2083, 0.5341], ["Ca", 0.4235, 0.2457, 0.3893], ["O", 0.6243, 0.8329, 0.5698], ["O", 0.8401, 0.9065, 0.6948], ["O", 0.6709, 0.6281, 0.0052], ["Ca", 0.2643, 0.0604, 0.4563], ["Ca", 0.512, 0.238, 0.0292], ["Ca", 0.2039, 0.3865, 0.4643], ["O", 0.9017, 0.3509, 0.4287], ["N", 0.8077, 0.5885, 0.5099], ["O", 0.0433, 0.5163, 0.7305], ["O", 0.3096, 0.926, 0.5791], ["O", 0.0472, 0.8083, 0.5382], ["Al", 0.3062, 0.912, 0.7268], ["O", 0.0005, 0.2215, 0.003], ["Ca", 0.9662, 0.0606, 0.0606], ["Ca", 0.7951, 0.5131, 0.0942], ["O", 0.5221, 0.5489, 0.5871], ["Ca", 0.1493, 0.6522, 0.8346], ["Ca", 0.6066, 0.1043, 0.2613], ["N", 0.4281, 0.9496, 0.805], ["O", 0.492, 0.2831, 0.22], ["O", 0.6771, 0.9014, 0.1884], ["O", 0.2234, 0.3576, 0.0454], ["O", 0.972, 0.5569, 0.0017], ["O", 0.8492, 0.8693, 0.39], ["Ca", 0.6383, 0.8397, 0.3722], ["Ca", 0.7807, 0.0569, 0.7882], ["Ca", 0.7892, 0.2687, 0.0419], ["Ca", 0.8488, 0.9364, 0.2217], ["O", 0.2352, 0.242, 0.3422], ["O", 0.6332, 0.3021, 0.605], ["N", 0.3413, 0.5704, 0.9016], ["Ca", 0.2306, 0.766, 0.5382], ["Ca", 0.7645, 0.9535, 0.5361], ["Ca", 0.3998, 0.608, 0.7254], ["Ca", 0.6661, 0.0093, 0.0351], ["O", 0.6427, 0.39, 0.0822], ["Ca", 0.4541, 0.3813, 0.6266], ["O", 0.161, 0.5111, 0.232], ["Ca", 0.3234, 0.3799, 0.87], ["O", 0.6798, 0.8464, 0.9255], ["Ca", 0.036, 0.3888, 0.0462], ["Al", 0.1383, 0.404, 0.7123], ["Ca", 0.3987, 0.6766, 0.2278], ["O", 0.1812, 0.0244, 0.057], ["Al", 0.7088, 0.1794, 0.5922], ["O", 0.1864, 0.9924, 0.7745], ["O", 0.5512, 0.6969, 0.8087], ["O", 0.8911, 0.363, 0.1704], ["N", 0.5317, 0.9779, 0.3783], ["O", 0.6621, 0.1595, 0.908], ["O", 0.9866, 0.0706, 0.2661], ["O", 0.6393, 0.0677, 0.6571], ["Ca", 0.3708, 0.754, 0.9222], ["O", 0.3962, 0.8224, 0.1087], ["Ca", 0.4909, 0.9835, 0.5575], ["Ca", 0.4635, 0.5508, 0.4169], ["Ca", 0.7178, 0.6059, 0.3353], ["Ca", 0.6605, 0.6561, 0.6265], ["O", 0.8709, 0.6141, 0.2344], ["O", 0.7787, 0.115, 0.1489], ["Al", 0.1638, 0.6154, 0.332], ["Ca", 0.7215, 0.4118, 0.4799], ["O", 0.2758, 0.4482, 0.6913], ["Ca", 0.1889, 0.194, 0.9632], ["O", 0.0849, 0.3269, 0.603], ["Ca", 0.9148, 0.7361, 0.6619], ["O", 0.0767, 0.5541, 0.4348], ["O", 0.3711, 0.1813, 0.9247], ["O", 0.0965, 0.7341, 0.2764], ["Ca", 0.1876, 0.1577, 0.6833], ["Ca", 0.8943, 0.5331, 0.8452], ["O", 0.1793, 0.7434, 0.0083], ["Ca", 0.9709, 0.4646, 0.2964], ["O", 0.5641, 0.6983, 0.2921], ["N", 0.4604, 0.0726, 0.3901], ["Ca", 0.9423, 0.708, 0.4037], ["O", 0.7748, 0.1425, 0.4648], ["O", 0.9393, 0.0272, 0.8761], ["Ca", 0.3736, 0.0083, 0.9851], ["Ca", 0.4892, 0.1356, 0.7863], ["Ca", 0.9561, 0.2356, 0.8292], ["Ca", 0.1893, 0.8571, 0.1596], ["Ca", 0.0333, 0.9405, 0.6805], ["O", 0.0233, 0.7851, 0.8026], ["Ca", 0.0023, 0.6951, 0.1136], ["Ca", 0.3035, 0.3712, 0.2093], ["Al", 0.5515, 0.4145, 0.2009], ["O", 0.2927, 0.6533, 0.386], ["O", 0.5023, 0.0634, 0.1051], ["O", 0.6247, 0.4512, 0.3233], ["Ca", 0.1068, 0.9025, 0.9223], ["O", 0.9546, 0.8708, 0.0671], ["O", 0.2795, 0.7645, 0.7359], ["O", 0.1405, 0.2962, 0.8121], ["O", 0.3816, 0.4033, 0.4569], ["Ca", 0.5217, 0.511, 0.9714]]}, "run_times": ["r²SCAN and HSE06 on the channel's crystal in our DFT code (4 atoms): 11 s on 16 vCPUs (Intel Xeon).", "melt, quench and vibrations of the glass with PET-MAD, 6 runs (116 atoms): 1,103 to 1,540 s each on 4 vCPUs (AMD EPYC, Intel Xeon).", "r²SCAN relaxation of the glass in our DFT code, 6 runs (116 atoms): 385 to 1,664 s each on 16 vCPUs (Intel Xeon).", "levels of the glass in our DFT code, once with HSE06 and twice with dielectric-dependent PBE0, 6 runs (116 atoms): 487 to 954 s each on 16 vCPUs (Intel Xeon).", "melt and quench of the insulator on the channel with PET-MAD, 10 runs (297 atoms): 513 to 1,358 s each on 16 vCPUs (AMD EPYC, Intel Xeon).", "r²SCAN relaxation of the stack in our DFT code, 10 runs (387 atoms): 1,039 to 2,640 s each on 16 vCPUs (Intel Xeon)."]}